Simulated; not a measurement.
{"formula": "BaNd2Ti3O10", "space_group": "P2_1/m", "property": "the electronic and static permittivities, Born charges and optical vibrations at Γ", "method": {"name": "the dielectric response, starting from the crystal as relaxed in BLYP", "program": "our DFT code", "run_in": "BLYP", "as_run": ["Our DFT code calculated the response to a field and the vibrations at Γ by perturbation theory in BLYP, for the relaxed crystal."], "by_quantity": ["birefringence: BLYP, of the electrons alone, at long wavelengths; in size", "refractive index: BLYP, of the electrons alone, at long wavelengths"], "in_general": "Perturbation theory gives the electronic permittivity and, except in most magnets, the Born charges. Where it can't take the ground state's functional, another stands in. Harmonic vibrations give the ions' part. Against measurements, r²SCAN's electronic permittivity was typically 5% off (HSE06's 2%), at worst 31% high or 66% low, and the top frequency 3%. Across 120 crystals, r²SCAN's static permittivity was typically 4% off below 20, and 21% above. Our DFT code gives the electrons' response and force constants. A repeat uses VASP. Our own scripts take slopes where runs give only forces or Berry phases, impose symmetry and sum rules, find the modes, and apply Gonze and Lee's formulas.", "caveats": ["Our PAW files hold the 4f electrons of Nd in the core, as those of a trivalent ion, so its 4f moments and levels are left out unless a method treats that shell by name."]}, "notes": ["Our DFT code calculated the response to a field and the vibrations at Γ by perturbation theory in BLYP, for the relaxed crystal."], "caution": "Some of these results are doubtful; see the notes after them.", "values": {"electronic_permittivity": 5.24, "static_permittivity": null, "refractive_index": 2.29, "birefringence": 0.129, "lowest_optical_vibration_at_Γ_in_cm⁻¹": -115, "highest_vibration_at_Γ_without_the_longitudinal_shift_in_cm⁻¹": 831, "highest_vibration_at_Γ_with_the_longitudinal_shift_in_cm⁻¹": 832}, "structure": {"cell": {"a": 7.837, "b": 7.729, "c": 14.754, "beta": 97.53}, "sites": [["Ba", "2e", 0.128, 0.25, 0.5058], ["Ba", "2e", 0.6353, 0.25, 0.533], ["Nd", "2e", 0.2154, 0.25, 0.8512], ["Nd", "2e", 0.294, 0.25, 0.1714], ["Nd", "2e", 0.7063, 0.25, 0.8429], ["Nd", "2e", 0.7843, 0.25, 0.1323], ["Ti", "2a", 0, 0, 0], ["Ti", "2b", 0.5, 0, 0], ["Ti", "4f", 0.0663, 0.5019, 0.2923], ["Ti", "4f", 0.4205, 0.5005, 0.7034], ["O", "2e", 0.0933, 0.25, 0.2957], ["O", "2e", 0.4214, 0.25, 0.7472], ["O", "2e", 0.5552, 0.25, 0.2901], ["O", "2e", 0.5512, 0.25, 0.9815], ["O", "2e", 0.9383, 0.25, 0.9776], ["O", "2e", 0.9515, 0.25, 0.7549], ["O", "4f", 0.0575, 0.0483, 0.1301], ["O", "4f", 0.0842, 0.548, 0.4105], ["O", "4f", 0.1873, 0.5168, 0.7476], ["O", "4f", 0.2435, 0.0397, 0.975], ["O", "4f", 0.3196, 0.5222, 0.2749], ["O", "4f", 0.3811, 0.0346, 0.5836], ["O", "4f", 0.496, 0.5387, 0.8699]], "relaxed_in": "BLYP", "starting_structure": "a calculated one from the Materials Project"}, "notes_on_the_results": {"notes": ["Electronic permittivity ε∞, with the ions held: 5.49 along b, and from 4.90 to 5.34 in the plane of a and c, with a mean of 5.24. Well below the gap and above the vibrations, the mean gives a refractive index of 2.290, and the birefringence is 0.129.", "Born charges in e, as means over directions, with their range over an element's sites: Ba +2.98 to +3.05, Nd +3.88 to +3.97, Ti +5.43 to +5.96, O −2.97 to −2.41.", "The static permittivity is too unsure to count as a result. A vibration at Γ is imaginary, at 115i cm⁻¹, so in BLYP the crystal would distort, unless zero-point motion or heat holds it. The ions' response holds only at a minimum. Moving the atoms along the vibration at 115i cm⁻¹ would lower the space group to Pm. From the electrons and the real vibrations alone, the static permittivity would be 43.3 along b, and from 34.7 to 43.8 in the plane of a and c, with a mean of 40.6.", "Optical vibrations at Γ, without the longitudinal shift, run from 115i to 831 cm⁻¹, and number 189. Other imaginary ones lie at 90i, 74i and 36i cm⁻¹. The lowest one's kinetic energy is 46% Ti and 45% O, and the highest one's 75% O and 25% Ti. With the field that a long polar wave brings, the highest frequency in any direction is 832 cm⁻¹.", "By site, the lowest vibration's kinetic energy is 24% Ti2, 22% Ti1 and 17% O10."], "on_the_method": {"caveats": ["The static permittivity is too unsure to count as a result. A vibration at Γ is imaginary, at 115i cm⁻¹, so in BLYP the crystal would distort, unless zero-point motion or heat holds it.", "Other imaginary ones lie at 90i, 74i and 36i cm⁻¹."]}}, "run_times": {"this_calculation": ["Our DFT code, BLYP DFPT Γ-point phonons, permittivity and Born charges with their ground state (64 atoms, 18 k-points, 32-point k-mesh for the field's response in a reduced basis): 2.8 h on 16 vCPUs (AMD EPYC)."]}}